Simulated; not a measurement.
{"formula": "Tb4Ir7Ge6", "space_group": "Im-3m", "property": "electric field gradients and quadrupole couplings", "method": {"name": "r²SCAN", "program": "our DFT code", "known_error": "These runs use's own PAW data, which differ from the ground state's."}, "notes": ["The gradients are for atoms at rest. Vzz is the tensor's principal value of largest size. A coupling is the size of eQVzz/h, for the isotope's tabulated quadrupole moment Q (Stone, IAEA, INDC(NDS)-0833, 2021). A site's number counts its element's sites in the structure's order.", "Spin–orbit coupling is left out, which can move the gradients at and beside Ir. In our tests it moved some heavy elements' by next to nothing, and Bi's in Bi₂Se₃ by over half.", "In our tests on five metals of lanthanides with 4f in the core, each relaxed in both codes, our DFT code's and VASP's gradients at atoms other than the lanthanide and Pt differed by up to a quarter, and small ones and their asymmetries by more.", "Any hyperfine field from the 4f moments of Tb is left out.", "The remaining notes are on the crystal's structure and ground state.", "Tb is calculated as trivalent, with its 4f electrons held in the core, so their moment and levels are left out. Its PAW file is pslibrary's, regenerated with an added f projector that was set by agreement with VASP.", "The ground state's values with spin–orbit coupling are our DFT code's without it, plus the changes that VASP finds in r²SCAN, since our DFT code can't add it with our PAW files that hold 4f electrons in the core."], "caution": "Some of these results are doubtful; see the notes after them.", "values": {"sites": {"Tb": {"Vzz_1e21_V_per_m2": null}, "Ir1": {"Vzz_1e21_V_per_m2": 0.0}, "Ir2": {"Vzz_1e21_V_per_m2": 2.61, "asymmetry": 0.0, "Vzz_axis": "along ⟨100⟩", "isotope": "191Ir", "quadrupole_coupling_size_MHz": 51.6, "highest_NQR_line_MHz": 25.8}, "Ge": {"Vzz_1e21_V_per_m2": 1.43, "asymmetry": 0.0, "isotope": "73Ge", "quadrupole_coupling_size_MHz": 6.79, "highest_NQR_line_MHz": 1.13}}}, "structure": {"cell": {"a": 8.369}, "sites": [["Tb", "8c", 0.25, 0.25, 0.25], ["Ir", "2a", 0, 0, 0], ["Ir", "12d", 0.25, 0, 0.5], ["Ge", "12e", 0.3203, 0, 0]], "relaxed_in": "r²SCAN", "starting_structure": "a calculated one from the Materials Project"}, "ground_state": {"method": "r²SCAN", "program": "our DFT code", "energy_above_hull_meV_per_atom": 0, "magnetic_order_without_4f_moments": "none"}, "notes_on_the_results": {"notes": ["In 10²¹ V/m², Vzz comes out as +30.3 (asymmetry 0.00) at Tb. That isn't given as a value, since the 4f electrons are frozen as a round shell, which leaves out their own gradient.", "By Löwdin's projections in our DFT code, Ir2's d orbitals hold 8.04 electrons, and dxy + dx²−y² − (dxz + dyz)/2 − dz² is +0.18, with z along the axis of Vzz. These counts move charge from anions to cations, so they compare only between sites with like neighbours, and to about 0.03 electron. A positive imbalance makes Vzz more positive, but uneven p orbitals, which aren't counted, often outweigh it.", "The gradient at Ir2 is less sure than the known error says.", "At Ge, a coarser mesh of k-points may change the gradient by up to a quarter, or by 0.04 × 10²¹ V/m² where it is small."]}, "run_times": {"this_property": ["Our DFT code, r²SCAN single point with electric field gradients (17 atoms, 9×9×9 k-mesh): 32 s on 4 vCPUs (Intel Xeon).", "Our DFT code, r²SCAN single point with electric field gradients on a coarser k-mesh as a check (17 atoms, 7×7×7 k-mesh): 49 s on 4 vCPUs (Intel Xeon).", "Our DFT code, r²SCAN single point (17 atoms, 7×7×7 k-mesh): 25 s on 4 vCPUs (AMD EPYC).", "Together these used 7.1 vCPU-minutes."]}}